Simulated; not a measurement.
{"formula": "VMnAlC", "space_group": "P-3m1", "property": "plasma frequency and Fermi velocity", "method": {"name": "r²SCAN", "program": "The DFT code and BoltzTraP2 26.3.1", "known_error": "In our tests on 28 metals, its plasma frequencies missed the measured ones by 13% in the median and were mostly too high, most of all in the magnets Fe and FeSn, at 1.7 and 2.6 times the measured."}, "notes": ["BoltzTraP2 interpolated the bands from 231 irreducible k-points. The sums over the Fermi surface are at 300 K, without spin–orbit coupling. The plasma frequency is Drude's, unscreened. All electrons are taken to have one mean free path λ, which isn't calculated. Correlations that make electrons heavier are left out.", "These are the figures of the magnetic order that is given, and can change much with that order.", "The remaining notes are on the crystal's structure and ground state.", "r²SCAN can give a metal moments that are too large, or that the real one lacks, and can choose the wrong order."], "caution": "The crystal's structure or ground state is in some doubt; see the notes after the results.", "structure": {"cell": {"a": 2.873, "c": 12.943}, "sites": [["V", "2d", "1/3", "2/3", 0.0873], ["Mn", "2d", "1/3", "2/3", 0.4165], ["Al", "2d", "1/3", "2/3", 0.7471], ["C", "1a", 0, 0, 0], ["C", "1b", 0, 0, 0.5]], "relaxed_in": "r²SCAN", "starting_structure": "a calculated one from the Open Quantum Materials Database"}, "values": {"plasma_frequency_eV": 3.39, "rms_fermi_velocity_1e5_m_per_s": 3.35, "resistivity_times_mean_free_path_1e-16_ohm_m2": 16.1, "lowest_plasma_frequency_eV": 2.04, "highest_plasma_frequency_eV": 3.89, "resistivity_times_mean_free_path_along_best_axis_1e-16_ohm_m2": 12.6, "resistivity_times_mean_free_path_along_worst_axis_1e-16_ohm_m2": 35.8, "spin_polarisation_of_current_percent": -21}, "ground_state": {"method": "r²SCAN", "program": "dft", "energy_above_hull_meV_per_atom": 65, "magnetic_order": "ferromagnetic", "kind_of_order_is_decided_in_this_method": false}, "notes_on_the_results": {"notes": ["The plasma frequency is 3.89 eV in the ab plane and 2.04 along c, with a root mean square of 3.39.", "The resistivity times λ is 12.6 × 10⁻¹⁶ Ω m² in the ab plane and 35.8 along c, with a harmonic mean of 16.1.", "The mean plasma frequency is 2.13 eV for the majority spin and 2.64 eV for the minority spin, which add in squares. In these sums the two spins have 0.17 and 0.29 states per eV and atom, with root-mean-square velocities of 3.45 and 3.28 × 10⁵ m/s. With one relaxation time, the current's spin polarisation is 21%, in favour of the minority spin.", "The remaining notes are on the crystal's structure and ground state.", "The magnetic order is undecided, since the lowest states are too close to rank with confidence."]}, "run_times": {"this_property": ["r²SCAN single point with band energies, 3 runs (8 atoms, 1,156 k-points, spin-polarised): from 9 s (bands at 101 k-points) to 21 s (bands at 320 k-points) on 16 vCPUs (AMD EPYC), summing to 42 s.", "BoltzTraP2, band interpolation and Boltzmann transport, 2 runs (8 atoms, 11 bands): 15 s (101 irreducible k-points) and 15 s (231 irreducible k-points) on 4 vCPUs (AMD EPYC).", "Together these used 13 vCPU-minutes."]}}